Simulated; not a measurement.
{"what": "Modifying a surface, as before an etch: added O, on bare β-Mo₂N(001)", "coverage": "16 O atoms in the cell, which is 11.1 per nm², or 2 for each (1×1) cell of the unreconstructed face", "series": "The coverage changes, through 1, 4, 8, 12, 16, 24 and 32 in the cell.", "method": "Plane-wave PAW DFT in our DFT code, with a smooth cutoff centred on 570 eV, a Γ-centred 3×3 mesh, a dipole correction, and Gaussian smearing of 0.2 eV, extrapolated to zero. Slabs and gases were relaxed in r²SCAN+rVV10. RPBE and rev-vdW-DF2 are single points on the r²SCAN+rVV10 structures and lattice, and of those only rev-vdW-DF2 has dispersion. The cell keeps the untreated lattice, so a modified layer can be strained. Energies have no zero-point, thermal or spin–orbit terms, and none is a barrier. Each slab's energy had a search for lower electronic states, spin-polarised ones included. Each gas is the lowest of a few shapes, in each functional's own lowest spin, which needn't be the measured ground state.", "starting_surface": "Mo₆₄N₃₂, over 144.3 Å². The slab was cut from the bulk crystal, with 4 atomic layers. The lowest 2 are held at the bulk's places. The best arrangements from annealing with the learned potential PET-MAD-S were at most 0.01 eV lower in DFT. In r²SCAN+rVV10 this slab is slightly lower with weak magnetic moments, which may be an artefact of the functional.", "search": "Basin hopping with short anneals, on the learned potentials PET-MAD-XS and PET-MAD-S (1.6), which have no spin, tried 24,697 structures, with the added atoms on the surface, in its bonds and beneath it. From the lowest, 200 more were tried on another learned potential. The surface's own atoms could move, but none was added or lost. A structure didn't count if a molecule had come off, if two like added atoms had bonded, if one lay among the held atoms, or if it stood over 6 Å above the starting top. DFT calculated 10 of them and relaxed 2, with PET-MAD-S choosing the optimiser's steps. 8 others went uncalculated, for want of time. The lowest in this cell needn't be the real surface's form, nor one that it can reach.", "known_errors": "This surface's values haven't been checked against measurements. On elemental metals, r²SCAN+rVV10 overbound 14 measured adatoms by a mean 12% of their bonds (0.41 eV), and RPBE erred by 5%. Against nine measured enthalpies of reactions among main-group gases, the bare electronic energies were off by a mean 2% (0.16 eV) in r²SCAN+rVV10, 8% in RPBE, 5% in rev-vdW-DF2 and 2% in HSE06. Against four of tungsten's fluorides, which also lack spin–orbit coupling, r²SCAN+rVV10 overbound by a mean 7% (0.9 eV). Removal energies haven't been checked against measurements, and aren't etch rates. They can jump by several eV between coverages, with how well the hole heals. Of about 1,600 whose remaining atoms another calculation also reached, a fifth were over 10% lower with the rest in its lowest known form. RPBE's removal energies can be far below the others'. In one test each on Si, TiN and HfO₂, relaxing the slabs in RPBE at its own volume raised them by 1, 5 and 19% (up to 0.65 eV), which closed under a fifth of that difference. A second search, twice as hard and from another seed, ended over 0.05 eV a cell above or below the first in 3 of 78 plain overlayers, and in 33 of 76 rebuilt layers. Those 33 differed by a median 3% of the mean reaction energy (0.04 eV), and four by over 10%. On the same structures and one k-point, VASP differed from our DFT code by a mean 0.7% in both 173 reaction energies (0.01 eV) and 100 removal energies (0.03 eV). Lower structures can still have been missed. A rebuilt layer's shift of levels depends on the structure that its search ended in, which all the methods share. In 76 such layers a second search moved it by a mean 22% (0.24 eV) in r²SCAN+rVV10, and by up to 2 eV, with a change of sign. It moved 78 plain overlayers' shifts by a mean 4%, and seven of those by 0.05 to 0.5 eV.", "doubts": ["Some of these results are doubtful; see the notes after them."], "lowest_structure_in_r²SCAN+rVV10": "Back bonds broken in the cell: 14. Added atoms that lie beneath a neighbour: 3. Atoms other than H, N, O, S and halogens that lie over 1.2 Å from the starting places that they best match: 3 Mo (up to 5.1 Å; 3 lifted by over 1.5 Å, and at most 2.6). New bonds among the surface's own atoms: 6 Mo–N.", "reaction_energies_eV (negative is downhill)": [{"reaction": "1/2 O₂(g) → O(surface)", "mean_from_the_starting_surface": {"r²SCAN+rVV10": -3.39, "RPBE": -2.79, "rev-vdW-DF2": -3.23}, "methods_on_its_sign": "they agree", "mean_from_12_to_16_in_the_cell": {"r²SCAN+rVV10": -3.48, "RPBE": -3.08, "rev-vdW-DF2": -3.24}}, {"reaction": "O(g) → O(surface)", "mean_from_the_starting_surface": {"r²SCAN+rVV10": -6.22, "RPBE": -5.68, "rev-vdW-DF2": -6.31}, "methods_on_its_sign": "they agree"}, {"reaction": "H₂O(g) → O(surface) + H₂(g)", "mean_from_the_starting_surface": {"r²SCAN+rVV10": -0.91, "RPBE": -0.42, "rev-vdW-DF2": -0.8}, "methods_on_its_sign": "they agree"}], "taking_off_an_atom": {"about": "The energy to take one atom of the surface into the gas, alone or with ligands from within 5 Å. PET-MAD-S ranked up to 12 unlike atoms that have enough within that reach, mostly with only their own and the nearest others, and DFT relaxed what the easiest of those left behind. That had no further search, so each value is an upper bound on its reaction's energy in this cell. A lone atom was taken from a modified site. Bonds and moves are net changes, since a like atom can drop into the hole. Only these products were tried.", "from_this_surface": [{"leaves_as": "MoO(g)", "its_unpaired_electrons_in_r²SCAN+rVV10": 4, "energy_eV": {"r²SCAN+rVV10": 6.73, "RPBE": 5.6, "rev-vdW-DF2": 6.97}, "methods_on_the_sign": "they agree", "bonds_cut": {"Mo–O": 3}, "its_ligands": "It had 1 of its 1 ligand already.", "atoms_tried": 12, "largest_move_of_the_rest_Å": 0.91, "doubts": ["Some of these results are doubtful; see the notes after them."], "notes_on_the_results": {"doubts": ["It's magnetic in r²SCAN+rVV10 (8.1 μB over all atoms) but hardly or not at all in RPBE, so that may be r²SCAN's known excess of magnetism.", "In RPBE the program warned of: unconfirmed state."]}}, {"leaves_as": "MoO₃(g)", "its_unpaired_electrons_in_r²SCAN+rVV10": 0, "energy_eV": {"r²SCAN+rVV10": 5.95, "RPBE": 3.95, "rev-vdW-DF2": 5.3}, "methods_on_the_sign": "they agree", "bonds_cut": {"Mo–O": 3}, "its_ligands": "It had 3 of its 3 ligands already.", "atoms_tried": 12, "largest_move_of_the_rest_Å": 0.3, "doubts": ["Some of these results are doubtful; see the notes after them."], "notes_on_the_results": {"doubts": ["It's magnetic in r²SCAN+rVV10 (8.6 μB over all atoms) but hardly or not at all in RPBE, so that may be r²SCAN's known excess of magnetism."]}}, {"leaves_as": "NO(g)", "its_unpaired_electrons_in_r²SCAN+rVV10": 1, "energy_eV": {"r²SCAN+rVV10": 7.27, "RPBE": 5.63, "rev-vdW-DF2": 6.9}, "methods_on_the_sign": "they agree", "bonds_cut": {"Mo–N": 5, "Mo–O": 2}, "its_ligands": "It had none of its 1 ligand, and took 1 from other atoms.", "atoms_tried": 8, "largest_move_of_the_rest_Å": 0.33, "doubts": ["Some of these results are doubtful; see the notes after them."], "notes_on_the_results": {"doubts": ["It's magnetic in r²SCAN+rVV10 (10.1 μB over all atoms) but hardly or not at all in RPBE, so that may be r²SCAN's known excess of magnetism.", "In r²SCAN+rVV10 the program warned of: unconfirmed state.", "In RPBE the program warned of: unconfirmed state.", "In rev-vdW-DF2 the program warned of: unconfirmed state."]}}], "from_the_starting_surface": [{"leaves_as": "Mo(g)", "its_unpaired_electrons_in_r²SCAN+rVV10": 6, "energy_eV": {"r²SCAN+rVV10": 6.78, "RPBE": 6.46, "rev-vdW-DF2": 7.76}, "methods_on_the_sign": "they agree", "bonds_cut": {"Mo–N": 3}, "atoms_tried": 3, "largest_move_of_the_rest_Å": 0.22, "doubts": ["Some of these results are doubtful; see the notes after them."], "notes_on_the_results": {"doubts": ["It's magnetic in r²SCAN+rVV10 (8.7 μB over all atoms) but hardly or not at all in RPBE, so that may be r²SCAN's known excess of magnetism.", "In r²SCAN+rVV10 the program warned of: unconfirmed state.", "In RPBE the program warned of: unconfirmed state.", "In rev-vdW-DF2 the program warned of: unconfirmed state."]}}]}, "the_modified_layer": {"about": "All in r²SCAN+rVV10, as means over each group. For the surface's own atoms, two numbers are the values before and after the modification. Bonds are judged by distance. A back bond joins two of the starting surface's atoms, other than H and terminal groups, and counts as broken once it's 25% longer or another atom has gone into it. ICOHP (more negative for a stronger covalent bond, and not a bond energy) and the bond order ICOBI come from our DFT code's own, still provisional projection, and compare only between bonds of the same elements. Bader's charges are left out where their basins are in doubt. Löwdin's depend on the projection, and show only trends.", "added_atoms": [{"atoms": "5 O, bonded to 2 Mo", "height_over_those_Å": 0.68, "Bader_charge_e": -1.02, "Löwdin_charge_e": -0.62, "O–Mo": {"length_Å": 1.925, "range_Å": [1.8, 2.13], "ICOHP_eV": -5.82, "ICOBI": 0.83}}, {"atoms": "4 O, bonded to 4 Mo", "height_over_those_Å": 0.51, "Bader_charge_e": -1.21, "Löwdin_charge_e": -0.73, "O–Mo": {"length_Å": 2.156, "range_Å": [2.02, 2.25], "ICOHP_eV": -3.05, "ICOBI": 0.39}}, {"atoms": "2 O, bonded to 3 Mo, with at least one of those over 0.6 Å above it", "height_over_those_Å": 0.53, "Bader_charge_e": -1.12, "Löwdin_charge_e": -0.7, "O–Mo": {"length_Å": 2.041, "range_Å": [1.92, 2.14], "ICOHP_eV": -4.01, "ICOBI": 0.54}}, {"atoms": "2 O, bonded to 1 Mo", "height_over_those_Å": 1.67, "Bader_charge_e": -0.77, "Löwdin_charge_e": -0.41, "O–Mo": {"length_Å": 1.673, "ICOHP_eV": -11.61, "ICOBI": 1.88}}, {"atoms": "1 O, bonded to 3 Mo", "height_over_those_Å": 0.7, "Bader_charge_e": -1.06, "Löwdin_charge_e": -0.61, "O–Mo": {"length_Å": 2.049, "range_Å": [1.93, 2.23], "ICOHP_eV": -4.19, "ICOBI": 0.57}}, {"atoms": "1 O, bonded to 2 Mo, with at least one of those over 0.6 Å above it", "height_over_those_Å": 0.62, "Bader_charge_e": -0.98, "Löwdin_charge_e": -0.57, "O–Mo": {"length_Å": 1.9, "range_Å": [1.83, 1.97], "ICOHP_eV": -5.96, "ICOBI": 0.86}}, {"atoms": "1 O, bonded to 5 Mo", "height_over_those_Å": 0.37, "Bader_charge_e": -1.24, "Löwdin_charge_e": -0.74, "O–Mo": {"length_Å": 2.216, "range_Å": [2.09, 2.3], "ICOHP_eV": -2.52, "ICOBI": 0.32}}], "lowest_and_highest_added_atom_over_the_starting_top_Å": [-0.35, 3.98], "mean_distance_to_the_nearest_like_added_atom_Å": {"O": 2.8}, "the_surface's_atoms": [{"atoms": "11 Mo, bonded to 1 O of the added atoms", "rise_Å": -0.08, "Bader_charge_e": [0.73, 1.19], "change_of_Löwdin_charge_e": 0.27, "back_bonds_an_atom": {"before": 4.4, "kept": 4.2, "broken": 0.2, "new": {"N": 0.4}}, "kept_back_bonds": {"to": "Mo, N", "length_Å": [2.377, 2.382], "ICOHP_eV": [-2.89, -2.97], "ICOBI": [0.517, 0.491]}}, {"atoms": "4 Mo, bonded to 2 O of the added atoms", "rise_Å": 0.13, "Bader_charge_e": [0.78, 1.45], "change_of_Löwdin_charge_e": 0.42, "back_bonds_an_atom": {"before": 3.5, "kept": 3.5}, "kept_back_bonds": {"to": "Mo, N", "length_Å": [2.284, 2.329], "ICOHP_eV": [-3.37, -3.06], "ICOBI": [0.595, 0.505]}}, {"atoms": "4 Mo, bonded to 3 O of the added atoms", "rise_Å": 0.08, "Bader_charge_e": [0.7, 1.39], "change_of_Löwdin_charge_e": 0.43, "size_of_the_Hirshfeld_moment_μB": [0.01, 0.26], "back_bonds_an_atom": {"before": 3.8, "kept": 3.0, "broken": 0.8}, "kept_back_bonds": {"to": "Mo, N", "length_Å": [2.412, 2.472], "ICOHP_eV": [-2.99, -2.93], "ICOBI": [0.607, 0.518]}}, {"atoms": "2 lifted Mo, bonded to 4 O of the added atoms", "rise_Å": 2.13, "Bader_charge_e": [0.94, 2.2], "change_of_Löwdin_charge_e": 0.91, "back_bonds_an_atom": {"before": 3.0, "kept": 0.0, "broken": 3.0}}, {"atoms": "1 lifted Mo, bonded to 5 O of the added atoms", "rise_Å": 2.61, "Bader_charge_e": [0.94, 2.68], "change_of_Löwdin_charge_e": 1.17, "back_bonds_an_atom": {"before": 3.0, "kept": 0.0, "broken": 3.0}}], "broken_back_bonds_in_the_cell": 14, "the_cell's_net_and_summed_absolute_moments_μB": {"before": [2.09, 7.2], "after": [3.67, 8.8], "note": "6.8 of that last sum lies on the held atoms at the slab's back, and not in the modified layer."}}, "levels_eV": {"work_function_before_and_after": {"r²SCAN+rVV10": [3.79, 5.29], "RPBE": [3.61, 5.08], "rev-vdW-DF2": [4.12, 5.51]}, "its_change": {"r²SCAN+rVV10": 1.51, "RPBE": 1.47, "rev-vdW-DF2": 1.39}}, "other_structures": {"others_that_r²SCAN+rVV10_relaxed_to_within_0.01_to_0.2_eV_a_cell": 0, "some_with_other_sites_or_bonds (which needn't be the next lowest)": [{"r²SCAN+rVV10_energy_above_this_one_eV_a_cell": 0.56, "added_atoms": "6 O bonded to 4 Mo; 4 O bonded to 2 Mo; 2 O bonded to 1 Mo; 2 O bonded to 2 Mo, with at least one of those over 0.6 Å above it; 2 O bonded to 3 Mo. Broken bonds of the surface's own: 6."}]}, "structure": {"about": "Relaxed in r²SCAN+rVV10, in Cartesian Å, and without its 48 deepest atoms.", "cell": [[12.014, 0.0, 0.0], [0.0, 12.014, 0.0], [0.0, 0.0, 26.0]], "added": ["O 9.23 8.74 12.34", "O 2.92 6.51 12.30", "O 7.52 7.56 10.40", "O 4.87 9.99 10.16", "O 2.17 4.92 10.12", "O 1.59 7.76 10.12", "O 10.37 10.00 10.10", "O 4.50 7.22 10.01", "O 7.61 9.98 10.00", "O 10.24 7.45 9.98", "O 0.13 2.84 8.16", "O 6.12 2.83 8.14", "O 8.94 5.90 8.11", "O 2.82 6.26 8.08", "O 3.03 9.02 8.02", "O 9.12 9.00 8.01"], "others": ["Mo 9.10 8.70 10.67", "Mo 2.82 6.52 10.63", "Mo 6.09 8.63 9.78", "N 0.01 11.99 8.39", "N 3.21 11.85 8.33", "N 6.05 12.01 8.31", "Mo 10.83 10.30 8.29", "N 9.23 11.80 8.24", "Mo 4.83 10.36 8.24", "N 8.89 2.96 8.18", "N 2.95 2.90 8.18", "Mo 1.13 7.74 8.16", "N 0.06 6.03 8.13", "Mo 1.55 4.54 8.12", "Mo 10.36 1.49 8.09", "Mo 4.39 1.48 8.08", "Mo 1.67 1.25 8.06", "Mo 7.51 10.41 8.05", "Mo 7.74 1.27 8.05", "N 6.03 5.95 8.04", "Mo 10.57 7.43 8.04", "Mo 7.42 4.62 8.00", "Mo 1.51 10.57 7.97", "Mo 4.67 7.43 7.96", "Mo 6.06 8.96 6.28", "Mo 3.00 0.07 6.23", "Mo 8.97 0.03 6.23", "Mo 11.96 0.03 6.22", "Mo 12.01 9.03 6.22", "Mo 8.92 5.91 6.18", "Mo 5.95 0.04 6.17", "N 4.48 4.52 6.16", "Mo 11.82 2.99 6.16", "N 10.48 10.51 6.16", "Mo 5.82 3.02 6.14", "Mo 9.01 3.05 6.14", "N 10.49 4.54 6.14", "Mo 3.00 3.01 6.14", "N 1.54 7.50 6.11", "Mo 2.96 5.83 6.11", "N 7.54 7.50 6.10", "N 4.48 10.52 6.10", "N 1.42 1.58 6.06", "N 7.43 1.58 6.06", "Mo 0.02 5.97 6.06", "Mo 6.05 6.00 6.05", "Mo 8.99 8.99 5.97", "Mo 3.00 9.02 5.93"]}, "notes_on_the_results": {"doubts": ["It's magnetic in r²SCAN+rVV10 (8.8 μB over all atoms) but hardly or not at all in RPBE, so that may be r²SCAN's known excess of magnetism.", "Of the starting surface: It's magnetic in r²SCAN+rVV10 (7.2 μB over all atoms) but hardly or not at all in RPBE, so that may be r²SCAN's known excess of magnetism."]}, "run_times": ["r²SCAN+rVV10 relaxation of the starting surface in our DFT code, with other functionals' single points (96 atoms): 3,302 s on 32 vCPUs (AMD EPYC).", "r²SCAN+rVV10 relaxations of a gas in our DFT code, with other functionals' single points, 8 runs (1 to 4 atoms): 29 to 1,217 s each on 8 vCPUs (AMD EPYC).", "relaxations with the treatment undone, on the learned potential PET-MAD-S (1.6): 28 s on 32 vCPUs (Intel Xeon 6975P-C).", "r²SCAN+rVV10 relaxations of the surfaces that products leave behind, in our DFT code, with other functionals' single points (95 atoms): 12,346 s on 32 vCPUs (AMD EPYC).", "basin hopping on the learned potentials PET-MAD-XS and PET-MAD-S (1.6), 2 runs (112 atoms): 2,887 to 5,125 s each on 16 vCPUs (AMD EPYC).", "random changes to structures, with no calculation: 9 s on 4 vCPUs (Intel Xeon).", "relaxations with a learned potential, and not DFT (112 atoms): 29 s on one shared H100.", "r²SCAN+rVV10 relaxations of a coverage's candidates in our DFT code, with other functionals' single points (112 atoms): 24,515 s on 60 vCPUs (AMD EPYC).", "r²SCAN+rVV10 relaxations of the surfaces that products leave behind, in our DFT code, with other functionals' single points (108 atoms): 17,772 s on 60 vCPUs (AMD EPYC).", "a look for atoms to remove, on the learned potential PET-MAD-S (1.6): 174 s on 32 vCPUs (AMD EPYC 9755)."]}